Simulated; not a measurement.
{"material": "amorphous Zr₆₃Al₃₇ oxide", "family": "amorphous high-κ oxides", "design": {"base": "Zr", "second": "Al", "second_percent": 37, "third": null, "third_percent": 0, "fourth": null, "fourth_percent": 0, "nitrogen": 0}, "nominal_atomic_percent": {"Al": 13.14, "O": 64.48, "Zr": 22.38}, "method": "One cell of this glass, which learned potentials quenched from the melt and DFT then relaxed. One cell's values scatter about the glass's. Springs kept the hot anions from pairing. So fast a quench leaves more disorder than a real glass has, and the composition may really crystallise or unmix. VASP then calculated the cells in r²SCAN+rVV10 at one k-point, without spin. A cell counts as relaxed if no force is over 0.15 eV/Å. A learned potential proposes how the ions follow a strain or a field, and directions in which it slides are pinned. That can leave one cell's modulus a fifth too high. The moduli are Voigt's averages, an upper bound. Neighbours are counted within 1.32 times the cation's usual distance to its three nearest anions, and their means are over the cations. The mean bond length averages each kind of bond's median. The formation energy is from the elements' crystals and molecules, whose runs had their own cutoff and k-meshes, with no correction. The electrons' responses are plain r²SCAN's. The spectrum is of independent electrons on a finer mesh, with the empty bands raised by HSE06's shift. Tauc's line is fitted where α is 30,000 to 200,000 per cm, and no gap is given where it ends well below the cells' lowest transitions. The index is at 633 nm, from ε∞ in a finite field, with that spectrum's dispersion.", "check_against_measurements": {"summary": "Against measurements on dense films and bulk glasses of oxides and oxynitrides, this method's mean error, and its root-mean-square error in a change, were: density 1% low and 5% (45 cases); Young's modulus 18% low and 21% (29 cases); index 1% high and 3% (34 cases); dielectric constant κ 3% low and 37% (76 cases); Tauc gap 13% low and 23% (31 cases, and 1 with no value). Over amorphous materials of all sorts, they were 1% high and 2% for 50 bond lengths, and 1% high and 13% for 53 coordination numbers. No formation energy or thermal conductivity was compared.", "properties": {"density": {"bar": "met", "least_change_taken_as_resolved": "12%"}, "Young's modulus": {"bar": "missed, with an error in a change of 21% (23% among films), against a bar of 11% and 64% for predicting no change", "least_change_taken_as_resolved": "26%"}, "refractive index": {"bar": "missed, with an error in a change of 4.1% among films, against a bar of 3.5% and 19% for predicting no change", "least_change_taken_as_resolved": "7%"}, "dielectric constant κ": {"bar": "missed, with an error in a change of 37% (45% among films), against a bar of 15% and 90% for predicting no change", "least_change_taken_as_resolved": "57%"}, "Tauc gap": {"bar": "missed, with an error in a change of 23%, against a bar of 9% and 39% for predicting no change", "least_change_taken_as_resolved": "26%"}, "mean bond length": {"bar": "missed, with an error in a change of 2.7% among films, against a bar of 2% and 22% for predicting no change", "least_change_taken_as_resolved": "4%"}, "mean coordination number": {"bar": "missed, with an error in a change of 13% (15% among films), against a bar of 10% and 69% for predicting no change", "least_change_taken_as_resolved": "17%"}}}, "known_limit": "In the comparison with measurements, five of nine films with much La or Zr had a calculated κ of 1.6 to 1.8 times the measured one, though two of LaLuO₃ had a third too little. So a rise in κ that comes from adding either may not be real.", "atoms_in_the_cell": {"Al": 14, "O": 67, "Zr": 23}, "density_g_per_cm3": 4.875, "youngs_modulus_gpa": 134.906, "mean_coordination": 5.919, "mean_bond_length_angstrom": 2.047, "formation_energy_ev_per_atom": -3.503, "bulk_modulus_gpa": 102.699, "shear_modulus_gpa": 52.654, "failures": [], "structure_from_the_learned_potential": {"cubic_cell_side_angstrom": 10.667, "positions_angstrom": {"Al": [[5.833, 8.702, 7.822], [6.672, 6.227, 4.6], [0.061, 7.957, 1.297], [1.798, 4.949, 1.702], [3.369, 2.143, 0.908], [8.5, 4.404, 6.006], [7.505, 7.46, 2.15], [4.974, 4.445, 5.731], [4.074, 7.364, 2.331], [1.668, 1.791, 8.378], [3.295, 1.765, 5.735], [3.62, 4.201, 9.201], [0.943, 4.938, 8.683], [3.986, 7.026, 5.8]], "O": [[10.069, 3.887, 5.034], [0.427, 6.361, 4.585], [6.858, 8.537, 0.857], [4.191, 3.016, 2.155], [4.557, 8.799, 6.412], [1.499, 0.838, 9.869], [2.376, 5.51, 9.655], [9.659, 2.533, 10.216], [1.156, 4.326, 3.22], [1.952, 3.482, 8.505], [8.313, 5.623, 4.688], [4.745, 2.65, 5.494], [6.963, 7.847, 3.837], [7.38, 0.891, 10.259], [7.521, 5.888, 9.958], [4.845, 7.279, 8.513], [4.501, 0.646, 0.506], [1.433, 8.538, 0.202], [0.631, 7.442, 8.605], [3.468, 0.158, 5.008], [3.973, 7.948, 0.168], [10.024, 1.365, 2.69], [8.308, 5.381, 7.514], [9.297, 7.679, 7.069], [7.749, 2.768, 4.111], [6.957, 3.423, 1.275], [0.447, 6.22, 1.641], [0.719, 5.416, 6.982], [10.167, 10.599, 0.422], [1.846, 3.319, 0.826], [6.679, 3.983, 6.265], [7.343, 3.341, 9.218], [2.592, 9.456, 8.885], [8.8, 0.522, 5.307], [6.149, 0.422, 4.414], [0.605, 9.607, 7.181], [5.67, 4.908, 3.91], [8.319, 5.862, 1.884], [4.568, 4.326, 7.671], [5.07, 5.128, 10.163], [7.224, 8.138, 8.881], [9.582, 3.606, 1.849], [8.684, 2.689, 6.695], [5.67, 6.323, 6.082], [0.656, 0.395, 4.512], [0.663, 9.131, 2.595], [9.611, 8.237, 10.352], [2.637, 7.405, 7.019], [5.712, 6.688, 1.808], [0.073, 1.67, 7.577], [10.103, 5.141, 9.616], [3.518, 9.107, 2.283], [9.786, 8.796, 5.004], [3.392, 5.325, 5.413], [7.941, 0.043, 2.193], [6.911, 9.186, 6.392], [5.212, 10.034, 8.845], [9.095, 8.366, 2.136], [9.12, 10.359, 8.602], [6.767, 1.247, 7.634], [4.334, 7.637, 4.122], [1.794, 2.647, 5.49], [4.06, 2.633, 9.911], [2.927, 1.074, 7.344], [1.94, 8.722, 5.09], [2.217, 0.785, 1.715], [3.336, 5.771, 1.983]], "Zr": [[0.537, 7.525, 6.26], [9.862, 5.285, 3.221], [8.263, 9.843, 0.262], [5.286, 4.556, 1.945], [9.095, 6.85, 8.849], [8.86, 9.593, 6.622], [10.412, 1.918, 5.558], [9.638, 10.002, 3.407], [1.51, 4.662, 5.189], [5.683, 9.254, 4.716], [6.781, 1.894, 5.679], [8.058, 2.07, 2.38], [2.147, 10.079, 3.552], [2.765, 7.409, 9.14], [5.843, 7.184, 10.323], [5.576, 1.18, 9.415], [8.689, 1.786, 8.564], [8.57, 4.318, 0.193], [0.366, 1.796, 0.966], [0.403, 9.574, 9.323], [2.681, 9.715, 6.742], [3.13, 9.891, 0.389], [6.456, 4.867, 8.275]]}}, "structure_relaxed_by_dft": {"cubic_cell_side_angstrom": 10.652, "positions_angstrom": {"Al": [[5.831, 8.729, 7.842], [6.656, 6.22, 4.602], [0.073, 7.943, 1.288], [1.792, 4.947, 1.687], [3.358, 2.135, 0.936], [8.494, 4.397, 5.993], [7.499, 7.448, 2.165], [4.96, 4.435, 5.717], [4.066, 7.352, 2.35], [1.654, 1.791, 8.349], [3.287, 1.755, 5.711], [3.614, 4.192, 9.197], [0.938, 4.93, 8.661], [3.983, 7.017, 5.809]], "O": [[10.055, 3.886, 5.022], [0.421, 6.352, 4.556], [6.855, 8.52, 0.877], [4.164, 3.023, 2.185], [4.551, 8.8, 6.435], [1.488, 0.832, 9.833], [2.369, 5.495, 9.647], [9.646, 2.527, 10.192], [1.148, 4.314, 3.201], [1.95, 3.479, 8.48], [8.295, 5.609, 4.671], [4.736, 2.644, 5.486], [6.948, 7.841, 3.846], [7.381, 0.908, 10.262], [7.509, 5.887, 9.93], [4.887, 7.25, 8.493], [4.523, 0.676, 0.557], [1.451, 8.556, 0.203], [0.635, 7.419, 8.6], [3.478, 0.147, 4.985], [3.967, 7.918, 0.142], [9.993, 1.367, 2.71], [8.3, 5.383, 7.493], [9.276, 7.675, 7.061], [7.746, 2.764, 4.114], [6.936, 3.412, 1.274], [0.442, 6.201, 1.612], [0.705, 5.41, 6.961], [10.145, 10.589, 0.453], [1.84, 3.315, 0.826], [6.667, 3.98, 6.258], [7.319, 3.343, 9.193], [2.599, 9.426, 8.851], [8.786, 0.506, 5.296], [6.148, 0.433, 4.393], [0.594, 9.594, 7.175], [5.654, 4.906, 3.909], [8.286, 5.84, 1.871], [4.55, 4.321, 7.66], [5.061, 5.109, 10.162], [7.234, 8.201, 8.921], [9.561, 3.583, 1.84], [8.666, 2.682, 6.67], [5.661, 6.301, 6.088], [0.668, 0.382, 4.492], [0.674, 9.098, 2.589], [9.623, 8.224, 10.351], [2.629, 7.385, 7.0], [5.696, 6.684, 1.816], [0.064, 1.66, 7.548], [10.084, 5.124, 9.592], [3.549, 9.095, 2.252], [9.772, 8.776, 5.002], [3.386, 5.318, 5.41], [7.933, 0.013, 2.191], [6.897, 9.195, 6.406], [5.173, 10.026, 8.917], [9.099, 8.321, 2.148], [9.115, 10.354, 8.616], [6.745, 1.236, 7.633], [4.321, 7.633, 4.135], [1.786, 2.636, 5.467], [4.039, 2.623, 9.911], [2.912, 1.069, 7.321], [1.938, 8.708, 5.067], [2.211, 0.785, 1.694], [3.322, 5.772, 1.979]], "Zr": [[0.525, 7.512, 6.224], [9.835, 5.265, 3.203], [8.249, 9.815, 0.235], [5.277, 4.55, 1.935], [9.098, 6.841, 8.84], [8.86, 9.587, 6.63], [10.392, 1.909, 5.518], [9.631, 9.975, 3.399], [1.509, 4.651, 5.166], [5.664, 9.258, 4.721], [6.767, 1.892, 5.67], [8.023, 2.04, 2.38], [2.161, 10.065, 3.507], [2.755, 7.385, 9.109], [5.847, 7.174, 10.319], [5.584, 1.221, 9.423], [8.681, 1.79, 8.551], [8.541, 4.306, 0.187], [0.353, 1.802, 0.982], [0.42, 9.584, 9.332], [2.658, 9.697, 6.713], [3.213, 9.865, 0.322], [6.429, 4.889, 8.243]]}}, "run_times": ["melt and quench on the learned potential PET-MAD-S 1.6 (with VASP's single points, to correct its pressure), 6 runs (96 to 104 atoms): 3,573 to 8,776 s each on 4 vCPUs (AMD EPYC, Intel Xeon).", "r²SCAN+rVV10 relaxation in VASP, 6 runs (96 to 104 atoms): 202 to 732 s each on 16 vCPUs (AMD EPYC, Intel Xeon).", "r²SCAN response to a field in VASP, 4 runs (96 to 104 atoms): 701 to 1,409 s each on 16 vCPUs (AMD EPYC, Intel Xeon).", "r²SCAN+rVV10 force constants in VASP, 4 runs (96 to 104 atoms): 381 to 858 s each on 16 vCPUs (AMD EPYC, Intel Xeon).", "r²SCAN+rVV10 elastic constants in VASP, with no result: 1,328 s on 16 vCPUs (AMD EPYC).", "HSE06 levels in VASP, 4 runs (96 to 104 atoms): 124 to 295 s each on 16 vCPUs (AMD EPYC, Intel Xeon).", "r²SCAN optical spectrum in VASP, 4 runs (96 to 104 atoms): 446 to 793 s each on 16 vCPUs (AMD EPYC, Intel Xeon).", "r²SCAN+rVV10 elastic constants in VASP, 5 runs (96 to 104 atoms): 562 to 901 s each on 16 vCPUs (AMD EPYC, Intel Xeon)."]}